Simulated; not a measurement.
{"formula": "Rb2CeU2Se6", "space_group": "C2/m", "property": "band gap", "method": {"name": "HSE06, without phonons or spin–orbit coupling", "program": "dft", "known_error": "We have no test on such magnets, and in our tests on four magnetic dioxides of actinides HSE06 missed the measured gap by 0.3 eV on average."}, "notes": ["The least direct gap is taken within one spin.", "Spin–orbit coupling, which is left out, splits a partly filled f shell, and may change this gap markedly.", "Coordinates of k are in the reciprocal axes of the conventional cell.", "The remaining notes are on the crystal's structure and ground state.", "r²SCAN leaves the 4f electron of trivalent Ce at the Fermi level, which can make an insulator a metal. A partly filled 4f shell has several states in r²SCAN, and a calculation can end in one that is up to 0.1 eV per atom above the lowest.", "A partly filled 5f shell has several states in r²SCAN, and a calculation can end in one that is up to 0.1 eV per atom above the lowest, with another gap and another ranking of the magnetic orders.", "The ground state's moments on uranium are the spins alone, without the orbital moments that spin–orbit coupling brings. The real moments on uranium, and their order, may be quite different, or they may vanish.", "r²SCAN puts the filled 5f levels of uranium too high and the empty ones too low, so the real gap may be much wider than r²SCAN's.", "r²SCAN+rVV10 can choose the wrong magnetic order, or give one to a crystal that really has none."], "caution": "The crystal's structure or ground state is in some doubt; see the notes after the results.", "values": {"band_gap_eV": 0.82, "gap_type": "indirect, but nearly direct", "valence_top_at": "zone-boundary point k = (0, 1, 0)", "conduction_bottom_at": "zone-boundary point k = (0.5, 0.5, 0)", "least_direct_gap_eV": 0.83, "least_direct_gap_at": "zone-boundary point k = (0, 1, 0.5)", "band_gap_with_spin_orbit_eV": null}, "structure": {"cell": {"a": 7.432, "b": 12.823, "c": 8.357, "beta": 106.97}, "sites": [["Rb", "4g", 0, 0.1646, 0], ["Ce", "2c", 0, 0, 0.5], ["U", "4h", 0, 0.3339, 0.5], ["Se", "4i", 0.2782, 0, 0.3044], ["Se", "8j", 0.2325, 0.1721, 0.6964]], "relaxed_in": "r²SCAN+rVV10", "starting_structure": "a calculated one from the Alexandria database"}, "ground_state": {"method": "r²SCAN+rVV10", "program": "dft", "energy_above_hull_meV_per_atom": 11, "band_gap_eV": 0.11, "band_gap_with_spin_orbit_eV": 0.12, "magnetic_order": "ferromagnetic", "kind_of_order_is_decided_in_this_method": false}, "notes_on_the_results": {"notes": ["Both edges belong to the majority spin.", "HSE06 with spin–orbit coupling isn't set up here for magnets. The change that the coupling makes in r²SCAN+rVV10 would leave a gap of 0.82 eV, but what it does to this partly filled shell there needn't hold in HSE06.", "The remaining notes are on the crystal's structure and ground state.", "The magnetic order is undecided, since an order that lay near or below parallel spins in rougher runs has no final run on this structure."]}, "run_times": {"this_property": ["HSE06 single point with band energies, with its SCF unconverged, 2 runs (11 atoms, 3×3×3 k-mesh, bands at 9 k-points, spin-polarised): 2.5 to 3.5 min each on 16 vCPUs (Intel Xeon).", "PBEsol+U single point, 2 runs (11 atoms, 8 k-points, spin-polarised): 39 s to 5.2 min each on 4 vCPUs (Intel Xeon).", "PBEsol+U search for the lowest filling of the orbitals (11 atoms, 8 k-points, spin-polarised, light settings): 12 min on 4 vCPUs (Intel Xeon).", "HSE06 single point with band energies, 2 runs (11 atoms, 3×3×3 k-mesh, spin-polarised): 23 min (bands at 8 k-points) and 31 min (bands at 9 k-points) on 16 vCPUs (Intel Xeon).", "Together these used 17 vCPU-hours."]}}